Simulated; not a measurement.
{"formula": "Ni8Al2P", "space_group": "Immm", "property": "plasma frequency and Fermi velocity", "method": {"name": "r²SCAN", "program": "The DFT code and BoltzTraP2 26.3.1", "known_error": "In our tests on 28 metals, its plasma frequencies missed the measured ones by 13% in the median and were mostly too high, most of all in the magnets Fe and FeSn, at 1.7 and 2.6 times the measured."}, "notes": ["BoltzTraP2 interpolated the bands from 2044 irreducible k-points. The sums over the Fermi surface are at 300 K, without spin–orbit coupling. The plasma frequency is Drude's, unscreened. All electrons are taken to have one mean free path λ, which isn't calculated. Correlations that make electrons heavier are left out."], "values": {"plasma_frequency_eV": 3.52, "rms_fermi_velocity_1e5_m_per_s": 3.09, "resistivity_times_mean_free_path_1e-16_ohm_m2": 14.2, "lowest_plasma_frequency_eV": 2.89, "highest_plasma_frequency_eV": 3.83, "resistivity_times_mean_free_path_along_best_axis_1e-16_ohm_m2": 11.4, "resistivity_times_mean_free_path_along_worst_axis_1e-16_ohm_m2": 21.5}, "structure": {"cell": {"a": 4.001, "b": 5.082, "c": 12.111}, "sites": [["Ni", "4g", 0, 0.2506, 0], ["Ni", "4i", 0, 0, 0.183], ["Ni", "8l", 0, 0.2424, 0.3623], ["Al", "4j", 0.5, 0, 0.3133], ["P", "2b", 0, 0.5, 0.5]], "relaxed_in": "r²SCAN", "starting_structure": "a calculated one from the Alexandria database"}, "ground_state": {"method": "r²SCAN", "program": "dft", "energy_above_hull_meV_per_atom": 92, "magnetic_order": "none"}, "notes_on_the_results": {"notes": ["The plasma frequency is 3.83 eV along a, 3.76 along c and 2.89 along b, with a root mean square of 3.52. On their own k-mesh, these sums have 0.56 states per eV and atom at the Fermi level.", "The resistivity times λ is 11.4 × 10⁻¹⁶ Ω m² along a, 12.9 along c and 21.5 along b, with a harmonic mean of 14.2."]}, "run_times": {"this_property": ["r²SCAN single point with band energies, 9 runs (11 atoms, 432 k-points): from 6 s (bands at 110 k-points) to 67 s (bands at 682 k-points) on 16 vCPUs, summing to 4.2 min.", "BoltzTraP2, band interpolation and Boltzmann transport, 4 runs (11 atoms, 8 bands): from 4 s (110 irreducible k-points) to 29 s (2,044 irreducible k-points) on 4 vCPUs (AMD EPYC), summing to 47 s.", "Together these used 70 vCPU-minutes."]}}